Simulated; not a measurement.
{"step": "H2* + O* → OH* + H*", "face": "Ru(0001)", "about": "Part of a network of reactions for the thermal atomic layer deposition of Ru on itself. The slab was cut from the crystal at rev-vdW-DF2's lattice (a = 2.711, c = 4.276 Å), and is 6.4 Å thick, with its lowest 50% of atoms held. In rev-vdW-DF2's tests of this slab with Cl, CO and an adatom, a finer k-mesh than the energies' moved an energy of adsorption by up to 0.01 eV (0.5%), a wider cell (where the site was the same) by 0.01 eV (0.6%), and more held layers by 0.07 eV (3.3%), where the percentages are of those energies' mean size.", "method": "Plane-wave PAW DFT in our DFT code. rev-vdW-DF2 made the structures and vibrations, from starts that learned potentials proposed, and r²SCAN+rVV10, optB88-vdW and RPBE are single points on those structures. optB88-vdW is close kin to rev-vdW-DF2, so their agreement shows little, and RPBE has no dispersion, so it binds large fragments too weakly. A star marks what is adsorbed. Each fragment is alone in its cell on a clean face, where a film that grows is crowded and rough. Energies are electronic, with no zero-point energy unless they say so. The slab is Ru64, with its lowest 32 atoms held, in a cell of 1.02 nm² by 22.5 Å, with a dipole correction. Its k-mesh is 2×2 shifted for structures and 3×3 shifted for energies, which are extrapolated from a Gaussian smearing of 0.2 eV. Each energy had a search for lower electronic states. rev-vdW-DF2's also tested for a magnet, and the other methods have spin only where it found one. Wavenumbers are with the slab held still, so by the reduced mass the stretch of a bond to one of its atoms is too low, by up to about half where that atom is much the lighter. Reactants and products are each at their lowest found, and apart, from runs that aren't among those timed here. For a metal complex that any cycle doses, a whole silane, H2, O2, O3 and N2O, that is only among the forms in which it lands from the gas. Atoms count as bonded within 1.22 times the sum of their covalent radii plus 0.1 Å, and hollows of different stacking aren't told apart.", "search": "The learned potential PET-MAD began 18 scans and 40 guesses with the bonds half made, and refined the lowest, which it also tried at 24 other places. Another learned potential climbed from 32 copies of the lowest tops. DFT tried 3 of the lowest paths, and a lower one may exist. Moves between sites and conformers are taken to be faster than the step. One calculator jumped between all these structures, which is the likely cause of any warning on its trajectory's energy.", "known_errors": ["Against 15 barriers of small molecules on Ru, Rh, Ir and NiAl, derived from measurements (three are those of functionals that match molecular beams, one of them RPBE), the mean absolute error was 0.41 eV (46% of the mean size) in rev-vdW-DF2, 0.50 (55%) in r²SCAN+rVV10, 0.35 (39%) in optB88-vdW and 0.16 (18%) in RPBE. On average rev-vdW-DF2 put the 7 from the gas 0.56 eV (77%) too low, the 5 splittings on the surface 0.29 eV (31%) too low and the 3 recombinations 0.28 eV (22%) too high. In rev-vdW-DF2, 29 differences between them of over 0.2 eV (0.87 on average) were 58% off, and 86% had the right sign. So rev-vdW-DF2 missed our pass mark (0.2 eV and 25%, with differences under 50% off and 85% right in sign). RPBE met it. Trends between faces are barely tested. No measured case had a halogen, a precursor or a large ligand, or was on Mo or a silicide.", "A random 162 steps were searched again on PET-MAD alone, about three times as hard and from another seed. In rev-vdW-DF2 its top was over 0.1 eV lower (about 14% of a typical barrier) in 24, and that much higher in 11. Only 10 of the lower ones were converged saddles that lead to the products, and those were at most 0.5 eV lower.", "As a test of the program alone, VASP made r²SCAN+rVV10 single points on the same structures for 1099 steps of smaller fragments without spin. Its barriers differed from our DFT code's by a mean 0.004 eV (0.6% of their mean size), and by at most 0.03."], "outcome": "The top is a saddle that was converged on DFT's forces, with a negative curvature along its mode. DFT relaxations from its two sides gave the structures before and after it. Those could stop at 0.05 eV/Å, so either may be a shelf and no true minimum.", "top_above_the_reactants_eV": {"rev-vdW-DF2": 1.13, "r²SCAN+rVV10": 1.28, "optB88-vdW": 1.12, "RPBE": 1.08, "range": "0.20 eV, 17% of their mean size (0.16 eV without RPBE)"}, "reaction_energy_eV": {"rev-vdW-DF2": 0.02, "r²SCAN+rVV10": 0.04, "optB88-vdW": 0.03, "RPBE": 0.01, "range": "0.03 eV, of values near zero (0.02 eV without RPBE)", "signs": "too near zero to tell"}, "rates": {"about": "By transition-state theory, at kT/h over the highest in free energy of the top and the two sides, with no tunnelling, diffusion or count of equivalent paths. Where two fragments meet, a constant is per site, and is to be multiplied by both coverages. The adsorbate's atoms vibrate harmonically on a rigid slab, with imaginary modes and those under 50 cm⁻¹ raised to that, which understates the entropy of what is loosely bound.", "°C": [200, 300, 400], "forward": {"rev-vdW-DF2_zero_point_change_to_the_top_eV": -0.04, "rev-vdW-DF2_prefactor_over_the_top_at_300_°C_per_s": "3.8e+12", "log10_rate_constant_per_s": {"rev-vdW-DF2": [1.0, 3.0, 4.4], "r²SCAN+rVV10": [-0.6, 1.7, 3.3], "optB88-vdW": [1.1, 3.1, 4.5], "RPBE": [1.5, 3.4, 4.8], "range": [2.1, 1.7, 1.5], "range_without_RPBE": [1.7, 1.4, 1.2]}}, "backward": {"rev-vdW-DF2_zero_point_change_to_the_top_eV": -0.12, "rev-vdW-DF2_prefactor_over_the_top_at_300_°C_per_s": "8.0e+12", "log10_rate_constant_per_s": {"rev-vdW-DF2": [2.3, 4.1, 5.5], "r²SCAN+rVV10": [0.9, 3.1, 4.5], "optB88-vdW": [2.5, 4.3, 5.6], "RPBE": [2.7, 4.5, 5.8], "range": [1.8, 1.4, 1.3], "range_without_RPBE": [1.6, 1.2, 1.1]}}}, "in_rev-vdW-DF2": {"apart": {"H2*": "H to 1 Ru (×2)", "O*": "O to 3 Ru", "H*": "H to 3 Ru", "OH*": "O to 3 Ru"}, "along_the_path": {"before": {"eV_against_the_top_on_the_structures_mesh": -0.76, "parting_H1–H2_Å": 0.9, "forming_H1–O3_Å": 2.79, "bonded": "H to 1 Ru (×2); O to 3 Ru"}, "top": {"eV_against_the_top_on_the_structures_mesh": 0.0, "parting_H1–H2_Å": 1.0, "forming_H1–O3_Å": 1.37, "bonded": "H to 1 Ru (×2); O to 2 Ru"}, "after": {"eV_against_the_top_on_the_structures_mesh": -1.12, "parting_H1–H2_Å": 4.88, "forming_H1–O3_Å": 0.97, "bonded": "H to 3 Ru; O to 3 Ru"}}, "at_the_top": {"bonds_to_the_slab_Å": {"H1–Ru(s)": [1.98], "H2–Ru(s)": [1.75], "O3–Ru(s)": [2.02, 2.02]}, "bader_charge_e": -0.78, "bader_charges_e": {"H1": 0.31, "H2": -0.21, "O3": -0.88}, "work_function_eV": {"clean": 5.3, "with_it": 5.35}, "d_band_centre_of_the_bonded_atoms_when_clean_eV": -1.46, "largest_move_of_a_slab_atom_Å": 0.1, "wavenumbers_cm-1": "1190i 145 309 378 501 881 898 1319 1705", "structure_Å": "H1 0.00 0.00 1.69; H2 -0.86 -0.50 1.79; O3 1.18 0.68 1.53; Ru(s) -0.95 -0.55 0.04; Ru(s) 1.86 -0.51 0.06; Ru(s) 0.49 1.88 0.07"}}, "run_times": ["a search for a fragment's poses with the learned potential PET-MAD (66 atoms): 158 s on 16 vCPUs (AMD EPYC).", "a search for a step's saddles with the learned potential PET-MAD (67 atoms): 926 s on 16 vCPUs (AMD EPYC).", "rev-vdW-DF2 search for a saddle and its ends in our DFT code, with the learned potential PET-MAD choosing the steps, 2 runs (67 atoms): 371 to 417 s each on 16 vCPUs (AMD EPYC).", "rev-vdW-DF2 relaxation of a slab in our DFT code (64 atoms): 29 s on 16 vCPUs (AMD EPYC).", "rev-vdW-DF2 single point on a slab in our DFT code, with a search for lower electronic states, 3 runs (64 to 67 atoms): 16 to 310 s each on 16 vCPUs (AMD EPYC).", "r²SCAN+rVV10 single point on a slab in our DFT code, with a search for lower electronic states, 2 runs (64 to 67 atoms): 98 to 130 s each on 16 vCPUs (AMD EPYC).", "optB88-vdW single point on a slab in our DFT code, with a search for lower electronic states, 2 runs (64 to 67 atoms): 32 to 44 s each on 16 vCPUs (AMD EPYC).", "RPBE single point on a slab in our DFT code, with a search for lower electronic states, 2 runs (64 to 67 atoms): 24 to 31 s each on 16 vCPUs (AMD EPYC).", "searches for saddles and their ends with a learned potential, and not DFT (67 atoms): 18 s on one shared H100.", "rev-vdW-DF2 force constants of an adsorbate by finite differences in our DFT code (67 atoms): 176 s on 16 vCPUs (AMD EPYC)."]}